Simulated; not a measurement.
{"what": "The passage of one Na atom through monolayer h-BN with no defect, at 6% biaxial tension.", "series": ["Metals through monolayer h-BN with no defect, at 6% biaxial tension (the metal changes)", "Na through monolayer h-BN with no defect, under biaxial tension (the strain changes)"], "method": "Plane-wave PAW DFT in our DFT code, with a smooth cutoff about 510 eV, Gaussian smearing of 0.01 eV, a dipole correction and a search for lower electronic states at each minimum and top. Structures, and every value that names no other method, are from r²SCAN+rVV10 on Γ alone, at its own lattice constant. The values of HSE06+rVV10, rev-vdW-DF2, RPBE are single points at those structures, and not their own minima or saddles. HSE06's rVV10 has our DFT code's own fitted damping. RPBE has no dispersion. The periodic cell is neutral, with one guest, and the sheet free-standing, with no substrate, metal film or field. Energies are static, with no zero-point or thermal terms, and with collinear spin and no spin–orbit coupling.", "search": "The learned potential PET-MAD-S 1.6 proposed the structures: it dropped the atom on up to ten spots of each face (or of one, where they're alike) and put it at 16 random places in the sheet, all within 2.3 Å of the cell's middle, and relaxed 8 ways through, of which 2 had their minima relaxed in DFT. The minima and tops given here were then relaxed in r²SCAN+rVV10, with every atom free and the cell fixed, the tops by a climbing elastic band. The atom was also dropped on any of the usual sites that those lacked in r²SCAN+rVV10 itself. The path is the lowest over all those hops, which may be joined through copies by symmetry. Hops that looked far lower than the highest weren't climbed. No path was tried on which the atom stays behind in place of one of the sheet's, so a lower route may exist.", "lab_check": "The barriers are unchecked, as we found no measured one for a metal's passage through a known opening. Against related measurements, mostly on supported sheets or bulk crystals, r²SCAN+rVV10 missed two of our marks. Taking a top under the free atom's energy plus 0.3 eV as passable, it gave 4 of 5 reported outcomes (3 of them inferred with DFT's help), but not the only one that was blocked, Au at bilayer silica. For K on graphene it gave a binding 46% (0.46 eV) stronger, and a height just over 7% lower, than those on graphite, against marks of 25% and 7%. It met our marks on 6 bond lengths in graphene's holes (1.2% off on average; 4 are EXAFS fits of N-doped carbon powders) and on adatoms' sites and magnetism (5 of 6 right, but not Co's site).", "known_errors": "The search can miss a lower path or minimum. A second one, with other random starts and twice the effort, moved 5 of 58 random cases' barriers by over 0.1 eV: one down by 0.4 eV (53%), and four up by 8 to 14%. Another learned potential led DFT to a barrier over 0.1 eV lower in 2 of 27 (by 4 to 5%), and to such a deeper minimum in 1 of 28 (by 7% of its binding). Cells about twice as large moved 10 barriers by 0.05 eV on average (1.5% of their mean, but 45% of the smallest), and their binding energies by up to 7%, though the cases that depend most on the k-mesh weren't among them. In 4 cases VASP, on the same structures, differed by up to 0.02 eV in the barrier (at most 8%) and up to 0.13 eV in the binding energy (29% of that one).", "definitions": "A minimum counts if the guest has pulled none of the sheet's atoms from its place, or else only where no other was found. A landing is the lowest such one that an atom dropped from that side relaxed into, which can lie within the sheet, or at which the proposed paths stopped at over 0.5 Å from the middle on that side, if the way from there has the same top. A barrier is the path's top over that landing, so it leaves out the energy to get away again afterwards. The binding energy is the free atom's and the empty sheet's, less that of the deepest minimum that counts, which needn't lie on the path. A height is over the sheet's middle plane, as that lies about the atom. The solid metal is bcc Na.", "empty_sheet": {"cell": "B36N36", "unstrained_lattice_constant_A": 2.499, "faces_are_alike": true, "widest_straight_channel_radius_to_the_nuclei_A": 1.53, "buckling_A": 0.0, "cell_moment_muB": {"r²SCAN+rVV10": 0.0, "HSE06+rVV10": 0.0, "rev-vdW-DF2": 0.0, "RPBE": 0.0}, "highest_filled_and_lowest_empty_level_from_the_upper_vacuum_eV": {"r²SCAN+rVV10": [-6.24, -1.36], "HSE06+rVV10": [-6.78, -1.17]}}, "free_atom_moment_muB": {"r²SCAN+rVV10": 1.0, "HSE06+rVV10": 1.0, "rev-vdW-DF2": 1.0, "RPBE": 1.0}, "energies": {"barrier_from_above_eV": {"r²SCAN+rVV10": 6.68, "HSE06+rVV10": 6.84, "rev-vdW-DF2": 7.06, "RPBE": 7.19}, "binding_energy_eV": {"r²SCAN+rVV10": 0.14, "HSE06+rVV10": 0.14, "rev-vdW-DF2": 0.16, "RPBE": -0.02}, "top_over_the_free_atom_eV": {"r²SCAN+rVV10": 6.53, "HSE06+rVV10": 6.7, "rev-vdW-DF2": 6.91, "RPBE": 7.22}, "deepest_minimum_over_the_solid_metal_eV": {"r²SCAN+rVV10": 0.99}, "top_over_the_solid_metal_eV": {"r²SCAN+rVV10": 7.67}}, "agreement": {"barrier_from_above": "The 4 functionals span 0.51 eV (8% of r²SCAN+rVV10's value), and agree on the sign.", "binding_energy": "The 4 functionals span 0.18 eV (129% of r²SCAN+rVV10's value), and differ in sign.", "top_over_the_free_atom": "The 4 functionals span 0.69 eV (11% of r²SCAN+rVV10's value), and agree on the sign."}, "rates": {"about": "log₁₀ of the passages a second of an atom at the upper landing, by Arrhenius's law with an assumed, and not calculated, attempt frequency of 10¹³ per second. It leaves out getting away on the far side, and the atom's leaving by easier ways.", "at_100_C": {"r²SCAN+rVV10": -77.2, "HSE06+rVV10": -79.4, "rev-vdW-DF2": -82.4, "RPBE": -84.1, "spread_in_decades": 6.9}, "at_400_C": {"r²SCAN+rVV10": -37.0, "HSE06+rVV10": -38.2, "rev-vdW-DF2": -39.9, "RPBE": -40.8, "spread_in_decades": 3.8}}, "landing_from_above": {"height_A": 3.52, "nearest_neighbours_A": {"N": [3.52], "B": [3.8, 3.86, 3.87]}, "guest_hirshfeld_moment_muB": 0.82, "guest_bader_charge_e": 0.12, "largest_move_of_a_sheet_atom_A": 0.01, "cell_moment_muB": {"r²SCAN+rVV10": 1.0, "HSE06+rVV10": 1.0, "rev-vdW-DF2": 1.0, "RPBE": 1.0}, "highest_filled_and_lowest_empty_level_from_the_upper_vacuum_eV": {"r²SCAN+rVV10": [-3.08, -1.9], "HSE06+rVV10": [-3.19, -1.85]}}, "top_of_the_path": {"height_A": 0.13, "nearest_neighbours_A": {"N": [2.04, 2.17, 2.4], "B": [2.19, 2.21, 2.43]}, "guest_hirshfeld_moment_muB": 0.11, "guest_bader_charge_e": 0.82, "sheet_bonds_opened": ["B–N from 1.53 to 3.53 Å", "B–N from 1.53 to 3.47 Å"], "largest_move_of_a_sheet_atom_A": 1.82, "cell_moment_muB": {"r²SCAN+rVV10": 1.0, "HSE06+rVV10": 1.0, "rev-vdW-DF2": 1.0, "RPBE": 1.0}, "highest_filled_and_lowest_empty_level_from_the_upper_vacuum_eV": {"r²SCAN+rVV10": [-4.55, -2.08], "HSE06+rVV10": [-5.04, -1.9]}, "energy_of_bending_the_sheet_alone_eV": 8.95}, "path": {"about": "From above to below, in r²SCAN+rVV10. Energies count from the landing from above, and the images' include the smearing's entropy.", "steps": [{"minimum_eV": 0.0, "height_A": 3.52, "nearest_neighbours_A": {"N": [3.52], "B": [3.8, 3.86, 3.87]}}, {"hop": "climbed", "top_eV": 6.68, "images_height_A": [3.52, 3.6, 2.11, 1.55, 0.13, -1.55, -2.09, -3.47, -3.52], "images_eV": [0.0, 0.0, 0.87, 4.71, 6.68, 4.55, 1.15, 0.0, 0.0], "images_cell_moment_muB": [1.0, 1.0, 1.0, 1.0, 1.0, 1.0, 1.0, 1.0, 1.0]}, {"minimum_eV": 0.0, "height_A": -3.52, "nearest_neighbours_A": {"N": [3.52], "B": [3.8, 3.86, 3.87]}}], "higher_paths_tops_eV": [7.58]}, "structures": {"about": "Cartesian positions in Å, from r²SCAN+rVV10, of the guest and of 24 of the sheet's atoms about its way.", "cell": [[15.896, 0.0, 0.0], [-7.948, 13.767, 0.0], [0.0, 0.0, 14.0]], "empty": ["B 0.00 1.53 0.00", "N 1.32 0.76 0.00", "B -1.32 3.82 0.00", "N 0.00 3.06 0.00", "B 2.65 -3.06 0.00", "B 1.32 -0.76 0.00", "N 2.65 -1.53 0.00", "B 2.65 1.53 0.00", "N 3.97 0.76 0.00", "B 1.32 3.82 0.00", "N 2.65 3.06 0.00", "B 3.97 -0.76 0.00", "N -3.97 0.76 0.00", "B -2.65 -3.06 0.00", "N -1.32 -3.82 0.00", "B -3.97 -0.76 0.00", "N -2.65 -1.53 0.00", "B -2.65 1.53 0.00", "N -1.32 0.76 0.00", "N -2.65 3.06 0.00", "B 0.00 -3.06 0.00", "N 1.32 -3.82 0.00", "B -1.32 -0.76 0.00", "N 0.00 -1.53 0.00"], "landing_from_above": ["Na 0.02 -1.64 3.52", "B 0.00 1.53 0.00", "N 1.33 0.76 0.00", "B -1.32 3.82 0.00", "N 0.00 3.06 0.00", "B 2.65 -3.06 0.00", "B 1.33 -0.76 0.00", "N 2.65 -1.53 0.00", "B 2.65 1.53 0.00", "N 3.97 0.77 0.00", "B 1.32 3.82 0.00", "N 2.65 3.06 0.00", "B 3.98 -0.76 0.00", "N -3.97 0.77 0.00", "B -2.65 -3.06 0.00", "N -1.32 -3.82 0.00", "B -3.98 -0.76 0.00", "N -2.65 -1.53 0.00", "B -2.65 1.53 0.00", "N -1.33 0.76 0.00", "N -2.65 3.06 0.00", "B 0.00 -3.06 0.00", "N 1.32 -3.82 0.00", "B -1.33 -0.76 0.00", "N 0.00 -1.53 0.00"], "top_of_the_path": ["Na 0.33 -0.54 0.36", "B 0.04 1.78 -0.29", "N 1.29 1.15 -0.29", "B -1.36 3.93 -0.13", "N -0.05 3.25 -0.17", "B 2.77 -3.30 0.09", "B 1.73 -1.98 1.29", "N 2.84 -1.78 0.52", "B 2.57 1.68 -0.10", "N 3.94 0.76 0.07", "B 1.32 3.96 -0.11", "N 2.65 3.21 -0.06", "B 4.03 -0.77 0.19", "N -4.07 0.83 -0.09", "B -2.64 -3.02 0.03", "N -1.29 -3.84 0.17", "B -4.10 -0.70 -0.07", "N -2.80 -1.46 -0.12", "B -2.75 1.65 -0.15", "N -1.47 0.91 -0.28", "N -2.71 3.15 -0.11", "B 0.13 -3.37 0.57", "N 1.43 -4.02 0.03", "B -1.72 -0.53 -0.41", "N 0.49 -2.35 1.54"]}, "run_times": ["relaxation with r²SCAN+rVV10 in our DFT code (2 atoms): 4 s on 8 vCPUs (AMD EPYC).", "starting structures, relaxed by the learned potential PET-MAD-S 1.6 (72 atoms): 60 s on 4 vCPUs (AMD EPYC).", "r²SCAN+rVV10 relaxations in our DFT code, with searches for lower electronic states, 7 runs (72 to 73 atoms): 38 to 322 s each on 16 vCPUs (AMD EPYC, AMD EPYC 9755, Intel Xeon).", "a search for resting places and paths, by the learned potential PET-MAD-S 1.6 (73 atoms): 501 s on 8 vCPUs (AMD EPYC).", "r²SCAN+rVV10 climbing elastic band in our DFT code, with a search for lower electronic states at its top, 2 runs (73 atoms): 1,374 to 1,931 s each on 16 vCPUs (Intel Xeon).", "single points in our DFT code, with searches for lower electronic states, by r²SCAN+rVV10, rev-vdW-DF2, RPBE, 4 runs (1 to 73 atoms): 56 to 179 s each on 16 vCPUs (AMD EPYC, Intel Xeon).", "HSE06+rVV10 single point in our DFT code, started from r²SCAN+rVV10's, with searches for lower electronic states, 2 runs (73 atoms): 17 to 24 s each on one H100.", "single points in our DFT code, with searches for lower electronic states, by r²SCAN+rVV10 (72 atoms): 145 s on 16 vCPUs (AMD EPYC).", "HSE06+rVV10 single point in our DFT code, started from r²SCAN+rVV10's, with searches for lower electronic states, 2 runs (1 to 72 atoms): 15 to 25 s each on one H200.", "r²SCAN+rVV10 relaxation of the solid metal in our DFT code (1 atoms): 18 s on 8 vCPUs (AMD EPYC)."]}